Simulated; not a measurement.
{"formula": "TlBr", "space_group": "Pm-3m", "property": "the elastic constants, and the bulk, shear and Young's moduli", "method": {"name": "small strains, starting from the crystal as relaxed in OFR2", "program": "VASP 6.6.1", "run_in": "OFR2", "as_run": ["VASP strained the relaxed crystal, in OFR2."], "in_general": "The cell is strained slightly along each independent direction, its atoms are relaxed, and the elastic constants are read from the stresses, in the ground state's own method and magnetic order. The moduli are Hill's means for a dense polycrystal at 0 K. They say how a perfect crystal gives at first, and nothing of when it yields or breaks. Our DFT code, VASP or ABINIT gives the forces and stresses, and our own scripts fit the constants to them. Outside our DFT code they also relax the atoms, and they correct VASP's stress for its cutoff."}, "notes": ["VASP strained the relaxed crystal, in OFR2."], "structure": {"cell": {"a": 3.928}, "sites": [["Tl", "1a", 0, 0, 0], ["Br", "1b", 0.5, 0.5, 0.5]], "relaxed_in": "OFR2", "starting_structure": "a measured one from the Crystallography Open Database"}, "values": {"bulk_modulus_in_GPa": 27, "shear_modulus_in_GPa": 11, "Young's_modulus_in_GPa": 29}, "notes_on_the_results": {"notes": ["Elastic constants in GPa (atoms relaxed under strains of about 1%): C₁₁ = 44.8, C₁₂ = 18.8, C₄₄ = 10.0.", "A polycrystal, by Hill's mean: bulk modulus 27.4 GPa, shear modulus 11.1 GPa, Young's modulus 29.4 GPa, Poisson's ratio 0.32."]}, "run_times": {"this_calculation": ["The learned potential PET-OMat, finite-difference Hessian to precondition DFT's relaxation, 2 runs (2 atoms): 1 s each on 4 vCPUs (AMD EPYC).", "VASP, OFR2 relaxation in a fixed cell for the elastic constants, 2 runs (2 atoms, 500 k-points, 1 step): 24 to 38 s each on 16 vCPUs.", "Together these used 17 vCPU-minutes."]}}